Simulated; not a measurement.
{"formula": "Na3AlAs2", "space_group": "Ibam", "property": "Seebeck coefficient against doping and temperature", "of": {"carriers": "holes"}, "method": {"name": "Boltzmann equation at a constant relaxation time, on HSE06's bands with spin–orbit coupling, as our own script fitted them to its levels and r²SCAN's", "program": "The DFT code and BoltzTraP2 26.3.1", "known_error": "In our only tests with gaps over 1 eV in r²SCAN, on three oxides and TiCoSb, whose gaps reach 2.2 eV, it fell short of all 14 measured coefficients, typically by a third."}, "notes": ["BoltzTraP2 interpolated the bands from 284 k-points that symmetry leaves distinct, and misses further points near the edges by about 2 meV.", "Each mass is that of one parabolic band with as many holes and the same conductivity or Seebeck coefficient.", "The values without an axis are for grains of all orientations side by side.", "While one sign of carrier conducts, the coefficient depends on how the relaxation time changes with energy, and not on its length. The second set of values has scattering in proportion to the density of states, which in doped crystals missed measurements by more, nearly always falling short, and sometimes had the wrong sign.", "The highest power factor is sought among the dopings of 10¹⁷ to 10²¹ per cm³ that give the coefficient the carriers' own sign, and leave the Fermi level within 0.5 eV of the gap.", "Doping only moves the Fermi level in the static crystal's bands, which is crude at 10²¹ per cm³. Phonon drag and polarons are left out, and whether the crystal can be so doped or so heated isn't calculated.", "The remaining notes are on the crystal's structure and ground state.", "The gap in r²SCAN is typically 20 to 30% too narrow, by our tests."], "caution": "Some of these results are doubtful; see the notes after them.", "values": {"net_doping_per_cm3": [1e+18, 1e+19, 1e+20, 1e+21], "seebeck_coefficient_microvolt_per_K": {"300 K": [642, 444, 255, 93], "600 K": [730, 531, 334, 145], "900 K": [768, 569, 371, 176]}, "seebeck_coefficient_with_scattering_by_density_of_states_microvolt_per_K": {"300 K": [555, 358, 176, 58], "600 K": [667, 469, 275, 101], "900 K": [712, 522, 325, 137]}, "seebeck_coefficient_by_axis_microvolt_per_K": {"a": {"300 K": [690, 491, 293, 99], "600 K": [744, 546, 347, 148], "900 K": [776, 578, 380, 182]}, "b": {"300 K": [612, 415, 226, 64], "600 K": [697, 499, 302, 116], "900 K": [742, 544, 346, 155]}, "c": {"300 K": [644, 446, 256, 98], "600 K": [734, 536, 339, 150], "900 K": [771, 573, 375, 178]}}, "conductivity_over_relaxation_time_1e18_per_ohm_m_s": {"300 K": [0.027, 0.26, 2.5, 21], "600 K": [0.021, 0.21, 2.0, 18], "900 K": [0.016, 0.16, 1.6, 14]}, "conductivity_over_relaxation_time_by_axis_1e18_per_ohm_m_s": {"a": {"300 K": [0.0087, 0.087, 0.91, 9.8], "600 K": [0.0085, 0.085, 0.85, 7.9], "900 K": [0.0071, 0.071, 0.7, 6.4]}, "b": {"300 K": [0.017, 0.17, 1.5, 9.9], "600 K": [0.01, 0.1, 0.98, 7.3], "900 K": [0.007, 0.07, 0.69, 5.6]}, "c": {"300 K": [0.054, 0.54, 5.2, 44], "600 K": [0.043, 0.43, 4.3, 38], "900 K": [0.035, 0.35, 3.5, 31]}}, "undoped_seebeck_coefficient_microvolt_per_K": {"900 K": -702}, "undoped_seebeck_coefficient_with_scattering_by_density_of_states_microvolt_per_K": {"900 K": -860}, "undoped_seebeck_coefficient_by_axis_microvolt_per_K": {"a": {"900 K": -851}, "b": {"900 K": -812}, "c": {"900 K": -528}}, "undoped_conductivity_over_relaxation_time_1e18_per_ohm_m_s": {"900 K": 0.00038}, "undoped_conductivity_over_relaxation_time_by_axis_1e18_per_ohm_m_s": {"a": {"900 K": 0.00037}, "b": {"900 K": 0.00028}, "c": {"900 K": 0.00049}}, "undoped_carriers_of_each_sign_per_cm3": {"900 K": 2800000000000000.0}, "fermi_level_below_the_valence_band_top_eV": {"300 K": [-0.12, -0.06, 0.0, 0.1], "600 K": [-0.32, -0.2, -0.08, 0.07], "900 K": [-0.53, -0.35, -0.17, 0.03]}, "conductivity_mass_in_electron_masses": {"300 K": [1.1, 1.1, 1.1, 1.3], "600 K": [1.4, 1.4, 1.4, 1.6], "900 K": [1.7, 1.7, 1.7, 2.0]}, "seebeck_mass_in_electron_masses": {"300 K": [3.2, 3.2, 3.3, 3.3], "600 K": [3.1, 3.1, 3.1, 2.9], "900 K": [2.8, 2.8, 2.8, 2.6]}, "highest_power_factor_over_relaxation_time_1e10_W_per_m_K2_s": {"300 K": 22, "600 K": 39, "900 K": 45}, "doping_at_that_power_factor_per_cm3": {"300 K": 4e+20, "600 K": 7e+20, "900 K": 9e+20}, "seebeck_coefficient_at_that_power_factor_microvolt_per_K": {"300 K": 148, "600 K": 176, "900 K": 189}, "gap_of_these_bands_eV": 1.64}, "structure": {"cell": {"a": 6.903, "b": 13.597, "c": 6.158}, "sites": [["Na", "4a", 0, 0, 0.25], ["Na", "8j", 0.1899, 0.3114, 0], ["Al", "4b", 0.5, 0, 0.25], ["As", "8j", 0.2018, 0.6037, 0]], "relaxed_in": "r²SCAN", "starting_structure": "a calculated one from the Materials Project"}, "ground_state": {"method": "r²SCAN", "program": "dft", "energy_above_hull_meV_per_atom": 0, "magnetic_order": "none"}, "notes_on_the_results": {"notes": ["The bands are r²SCAN's, corrected by a fit to HSE06's own levels at 36 k-points. Near the edges the fit misses a point that is left out of it by about 3 meV, on average.", "The bands have a gap of 1.64 eV, against a gap of 1.50 eV in r²SCAN with spin–orbit coupling.", "Within 0.3 eV of their top, the valence bands have maxima at a point near k = (0, 0, 0.5) (2 valleys), at the zone-boundary point k = (0.5, 0.5, 0) (one valley, 0.03 eV lower), at Γ (one valley, 0.07 eV lower) and at a point near k = (0.21, 0.01, 0) (2 valleys, 0.23 eV lower). Here k is in the reciprocal axes of the conventional cell. Valleys with a barrier of under 15 meV between them count as one.", "The undoped values hang on the gap, and the coefficient above all on the assumption that electrons and holes have the same relaxation time. At 900 K they hold only for a perfect crystal, since a real one's defects can outnumber so few carriers. At 900 K the coefficient can be tens of μV/K off, since the sums count no state over 18 kT from the Fermi level. At 300 and 600 K the gap is too wide for the sums to give them."]}, "run_times": {"this_property": ["r²SCAN+SOC single point with band energies, 8 runs (12 atoms, 32 k-points): from 7 s (bands at 4 k-points) to 29 s (bands at 77 k-points) on 16 vCPUs (AMD EPYC), summing to 2.3 min.", "Gaussian-process model of a hybrid's correction to the bands, 3 runs: 1 to 2 s each on 4 vCPUs (AMD EPYC), summing to 4 s.", "HSE06+SOC single point with band energies, 2 runs (12 atoms, 16 k-points, light settings): 71 s (bands at 12 k-points) and 95 s (bands at 18 k-points) on 16 vCPUs (AMD EPYC).", "BoltzTraP2, band interpolation and Boltzmann transport (12 atoms, 8 bands, 284 irreducible k-points): 7 s on 4 vCPUs (AMD EPYC).", "BoltzTraP2, band interpolation and search for valleys (12 atoms, 8 bands, 284 irreducible k-points): 6 s on 4 vCPUs (AMD EPYC).", "Together these used 82 vCPU-minutes."]}}